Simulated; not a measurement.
{"fragment": "O2", "formula": "O2", "face": "Ir(211)", "about": "Part of a network of reactions for the thermal atomic layer deposition of Ir on itself. The slab was cut from the crystal at rev-vdW-DF2's lattice (a = 3.859 Å), and is 8.5 Å thick, with its lowest 50% of atoms held. It has (111) terraces three atoms wide, between (100) steps. In rev-vdW-DF2's tests of this slab with Cl, CO and an adatom, a finer k-mesh than the energies' moved an energy of adsorption by up to 0.008 eV (0.4%), a wider cell (where the site was the same) by 0.009 eV (0.5%), and more held layers by 0.02 eV (1.2%), where the percentages are of those energies' mean size.", "method": "Plane-wave PAW DFT. rev-vdW-DF2 made the structures and vibrations, from starts that learned potentials proposed, and r²SCAN+rVV10, optB88-vdW and RPBE are single points on those structures. optB88-vdW is close kin to rev-vdW-DF2, so their agreement shows little, and RPBE has no dispersion, so it binds large fragments too weakly. A star marks what is adsorbed. Each fragment is alone in its cell on a clean face, where a film that grows is crowded and rough. Energies are electronic, with no zero-point energy unless they say so. The slab is Ir72, with its lowest 36 atoms held, in a cell of 1.09 nm² by 22.5 Å, with a dipole correction. Its k-mesh is 2×2 shifted for structures and 3×3 shifted for energies, which are extrapolated from a Gaussian smearing of 0.2 eV. Each energy had a search for lower electronic states. rev-vdW-DF2's also tested for a magnet, and the other methods have spin only where it found one. Free molecules and solids were relaxed in rev-vdW-DF2 too, in cells and meshes of their own, and each method has one cutoff for them and the slab. Atoms count as bonded within 1.22 times the sum of their covalent radii plus 0.1 Å, and hollows of different stacking aren't told apart. Wavenumbers are with the slab held still, so by the reduced mass the stretch of a bond to one of its atoms is too low, by up to about half where that atom is much the lighter.", "search": "The learned potential PET-MAD relaxed 40 starts, which were made by bringing the free molecule down onto the face, and as that could put its centre on the slab, 24 more that were docked. It then tried 16 changes to the lowest. Another learned potential relaxed 48 more starts. DFT relaxed 2 of the proposed structures.", "known_errors": ["Against 9 binding energies of H, O and small molecules on Ru, Rh and Ir, derived from measurements, the mean absolute error was 0.33 eV (29% of the mean size) in rev-vdW-DF2, 0.49 (43%) in r²SCAN+rVV10, 0.33 (29%) in optB88-vdW and 0.29 (25%) in RPBE. In rev-vdW-DF2, all of them were too strong. RPBE's error is mostly that of NH₃ and two alkanes, which it binds too weakly or not at all. In rev-vdW-DF2, 7 differences between them of over 0.2 eV (0.61 on average) were 25% off, and 100% had the right sign. So rev-vdW-DF2 missed our pass mark (0.2 eV and 25%, with differences under 50% off and 85% right in sign). Trends between faces are barely tested. No measured case had a halogen, a precursor or a large ligand, or was on Mo or a compound.", "A random 75 early fragments were searched again, about three times as hard and from another seed. In rev-vdW-DF2 that found a state over 0.1 eV lower (3% of a mean formation energy) in 6 of them, by at most 0.8 eV. The larger ones among them had had about 50 to 65 starts on PET-MAD, where later ones have 112."], "first_starts_that_became_something_else_on_PET-MAD": {"2 O*": 7}, "adsorption_energy_eV": {"reaction": "O2(g) → O2*", "unpaired_electrons_in_the_gas": 2, "rev-vdW-DF2": -2.56, "r²SCAN+rVV10": -2.52, "optB88-vdW": -2.58, "RPBE": -1.97, "range": "0.61 eV, 25% of their mean size (0.06 eV without RPBE)", "signs": "agree"}, "formation_energy_eV": {"reaction": "2 H2O(g) → O2* + 2 H2(g)", "rev-vdW-DF2": 2.29, "r²SCAN+rVV10": 2.44, "optB88-vdW": 2.19, "RPBE": 2.75, "range": "0.56 eV, 23% of their mean size (0.25 eV without RPBE)", "signs": "agree"}, "desorption": {"about": "Whole, by detailed balance with an ideal gas, assuming that every collision sticks with no barrier, on 15 sites a nm². It may react sooner. The adsorbate's atoms vibrate harmonically on a rigid slab, with imaginary modes and those under 50 cm⁻¹ raised to that, which understates the entropy of what is loosely bound.", "°C": [200, 300, 400], "rev-vdW-DF2_zero_point_change_on_adsorbing_eV": 0.04, "free_energy_of_adsorption_at_10_Pa_eV": {"rev-vdW-DF2": [-1.35, -1.11, -0.86], "r²SCAN+rVV10": [-1.31, -1.07, -0.82], "optB88-vdW": [-1.37, -1.12, -0.88], "RPBE": [-0.76, -0.52, -0.27]}, "log10_rate_constant_per_s": {"rev-vdW-DF2": [-10.3, -5.6, -2.4], "r²SCAN+rVV10": [-9.8, -5.3, -2.1], "optB88-vdW": [-10.4, -5.7, -2.5], "RPBE": [-4.0, -0.4, 2.0], "range": [6.4, 5.3, 4.5], "range_without_RPBE": [0.6, 0.4, 0.4]}}, "in_rev-vdW-DF2": {"bonded": "O to 1 Ir (×2)", "bonds_to_the_slab_Å": {"O1–Ir(s)": [1.93], "O2–Ir(s)": [1.93]}, "own_bonds_Å": {"O1–O2": 1.44}, "bader_charge_e": -0.71, "bader_charges_e": {"O1": -0.35, "O2": -0.35}, "work_function_eV": {"clean": 5.53, "with_it": 5.84}, "d_band_centre_of_the_bonded_atoms_when_clean_eV": -1.9, "largest_move_of_a_slab_atom_Å": 0.09, "wavenumbers_cm-1": "87 256 276 418 568 591", "poses_and_their_eV_above_it_on_the_structures_mesh": [["O to 1 Ir (×2)", 0.0], ["O to 1 Ir; O to 2 Ir", 0.76]], "structure_Å": "O1 0.00 0.00 1.83; O2 -1.12 0.91 1.83; Ir(s) 0.21 -0.78 0.08; Ir(s) -1.92 0.96 0.08"}, "run_times": ["a search for a fragment's poses with the learned potential PET-MAD (74 atoms): 210 s on 16 vCPUs (AMD EPYC).", "relaxations with a learned potential, and not DFT (74 atoms): 5 s on one shared H100.", "rev-vdW-DF2 relaxation of a slab, 3 runs (72 to 74 atoms): 37 to 351 s each on 16 vCPUs (AMD EPYC, Intel Xeon).", "rev-vdW-DF2 single point on a slab, with a search for lower electronic states, 3 runs (72 to 74 atoms): 26 to 836 s each on 16 vCPUs (AMD EPYC, Intel Xeon).", "r²SCAN+rVV10 single point on a slab, with a search for lower electronic states, 2 runs (72 to 74 atoms): 154 to 165 s each on 16 vCPUs (AMD EPYC).", "optB88-vdW single point on a slab, with a search for lower electronic states, 2 runs (72 to 74 atoms): 40 to 64 s each on 16 vCPUs (AMD EPYC, Intel Xeon).", "RPBE single point on a slab, with a search for lower electronic states, 2 runs (72 to 74 atoms): 39 to 47 s each on 16 vCPUs (AMD EPYC).", "rev-vdW-DF2 force constants of an adsorbate by finite differences in the DFT code (74 atoms): 189 s on 16 vCPUs (AMD EPYC)."]}